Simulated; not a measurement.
{"formula": "Rb2Ag2F5", "space_group": "P4/mmm", "property": "band gap", "method": {"name": "HSE06, without phonons or spin–orbit coupling", "program": "dft", "known_error": "In our tests HSE06 and r²SCAN disagreed on which magnets are half-metals, as on Co₂MnSi and Co₂FeSi, and we have no test of one spin's gap against measurement."}, "notes": ["HSE06 exaggerates a metal's splitting of the spins, and can make a half-metal of one that really has no such gap, or no moments.", "The calculation keeps the crystal's symmetry, so it could miss a gap that needs orbitals or charges to order, or atoms to pair.", "The remaining notes are on the crystal's structure and ground state.", "Without a U, r²SCAN can turn an insulating oxide or halide with moments into a metal.", "r²SCAN can give a metal moments that are too large, or that the real one lacks, and can choose the wrong order."], "caution": "Some of these results are doubtful; see the notes after them.", "structure": {"cell": {"a": 4.372, "c": 8.467}, "sites": [["Rb", "1a", 0, 0, 0], ["Rb", "1b", 0, 0, 0.5], ["Ag", "2h", 0.5, 0.5, 0.2739], ["F", "1c", 0.5, 0.5, 0], ["F", "4i", 0, 0.5, 0.2875]], "relaxed_in": "r²SCAN", "starting_structure": "a calculated one from the Alexandria database"}, "values": {"band_gap_eV": 0.0, "gap_of_one_spin_eV": 3.19, "sizes_of_the_largest_moments_within_atomic_spheres_μB": {"Ag": 0.32}}, "ground_state": {"method": "r²SCAN", "program": "dft", "energy_above_hull_meV_per_atom": 17, "band_gap_eV": 0.0, "magnetic_order": "ferromagnetic", "kind_of_order_is_decided_in_this_method": false}, "notes_on_the_results": {"notes": ["It is a half-metal in HSE06: the majority spin has a gap of 3.19 eV, with the Fermi level about 0.4 eV above the gap's lower edge.", "HSE06's state is the lower of two that were found with the d or f orbitals filled differently, by 4 meV per atom.", "In r²SCAN it isn't a half-metal.", "HSE06's run for the gap ends with other moments than the ground state's: the net moment per formula unit goes from 0.26 to 1.00 μB.", "The remaining notes are on the crystal's structure and ground state.", "The magnetic order is undecided, since the lowest states are too close to rank with confidence."]}, "run_times": {"this_property": ["HSE06 single point with band energies, 2 runs (9 atoms, 108 k-points, bands at 4 k-points, spin-polarised): 49 to 65 s each on 16 vCPUs (Intel Xeon).", "PBEsol+U single point, 2 runs (9 atoms, 18 k-points, spin-polarised): 7 to 11 s each on 4 vCPUs (Intel Xeon).", "PBEsol+U search for the lowest filling of the orbitals (9 atoms, 18 k-points, spin-polarised, light settings): 7 s on 4 vCPUs (Intel Xeon).", "Together these used 32 vCPU-minutes."]}}